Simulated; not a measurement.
{"formula": "As2Te3", "space_group": "C2/m", "property": "a dopant's or impurity's charge states, levels and formation energy", "of": {"defect": "Ag on As's site", "site": ["As", "4i", 0.2951, 0, 0.8586]}, "series": ["Guests on As's site in As2Te3 (C2/m)", "Ag on As's site in different crystals"], "results": {"r²SCAN+rVV10": {"method": {"name": "r²SCAN+rVV10 supercell at one k-point, searched from several starting structures in PBEsol, corrected for its size, and set against HSE06's band edges, with the energies of the states that are stable or nearly so from a larger supercell of 100 atoms at four k-points", "program": "VASP 6.6.1 for the supercells and the alignment of the band edges, and our DFT code for the host's permittivities, gap in HSE06 and competing phases, with our own scripts for the search, the relaxations and the size correction", "known_error": "As it's run here, against 33 measured levels of 4d and 5d metals on a site (21 in Si or Ge), this method was 0.18 eV off on average, or 14% of the gap (35% at worst), and mostly too high, where guessing mid-gap is 26% off. Any that it didn't find in the gap (5) count as at its edge. That passed our mark. For impurities of all sorts it missed our pass mark in Ge, since it lacked over a fifth of the levels and it often mistook the change from one guest to another: 29 levels were 24% of the gap off on average, and mostly too high. The tests of the method as it's run here weren't blind: the calculation, and our rules for which values count, were refined after results on those cases had been seen, though nothing was fitted to them. Formation energies were checked only for 8 interstitial 3d metals in Si, and were 0.43 eV (16%) from measured ones on average, and mostly too low.", "formation_energies": "They are VASP's, all raised by 0.01 eV, which is our DFT code's difference from it on single points at a charge of −1, each with its own elements. That is because VASP's PAW files here are lighter."}, "values": {"host_band_gap_in_HSE06_eV": 0.76, "stable_charges": null, "transition_levels": [{"charges": "0/-1", "above_valence_band_eV": null, "below_conduction_band_eV": null}, {"charges": "-1/-2", "above_valence_band_eV": 0.42, "below_conduction_band_eV": 0.34}], "formation_energy_with_fermi_level_at_valence_band_top_eV": {"0": null, "-1": 1.07, "-2": 1.49}, "formation_energy_with_fermi_level_in_mid_gap_eV": null, "growth_for_these_energies": {"favours_the_defect": "most", "chemical_potentials_from_elements_at_0_K_eV": {"Ag": -0.12, "As": -0.02}, "in_equilibrium_with": ["elemental Te", "solid Ag₂Te from the Materials Project"]}, "unpaired_electrons": {"0": null, "-1": 1, "-2": 0}, "capture_of_a_carrier": {"charge_before": -2, "captures": "hole", "zero_phonon_line_eV": 0.42, "relaxation_energy_eV": 0.06, "mean_phonon_energy_meV": null, "huang_rhys_factor": null, "classical_barrier_to_nonradiative_capture_eV": null, "emission_peak_if_radiative_eV": 0.36, "emission_width_at_300_K_eV": 0.13}}, "bader_charges": {"method": "Bader's partition of r²SCAN+rVV10's density in our DFT code, on VASP's structures and spins, in units of e. They are usually much smaller than formal charges.", "by_the_cell's_charge": {"0": {"guest": 0.16, "nearest_neighbours": [{"element": "Te", "count": 6, "mean_charge": -0.12, "in_the_perfect_crystal": -0.12}]}, "−1": {"nearest_neighbours": [{"element": "Te", "count": 6, "mean_charge": -0.15, "in_the_perfect_crystal": -0.12}]}, "−2": {"nearest_neighbours": [{"element": "Te", "count": 6, "mean_charge": -0.18, "in_the_perfect_crystal": -0.12}]}}}, "second_code": {"method": "Our DFT code repeated the stable states in r²SCAN+rVV10 as single points on VASP's structures and spins, with its own PAW files and its own energies of the elements. It then searched each for a lower electronic state, with the spin free and the atoms held. The structures, the band edges, any change in a larger supercell and any hydrogen-like estimate are taken from the first calculation, so those aren't checked.", "levels_above_valence_band": {"(−1/−2)": {"VASP_eV": 0.42, "dft_eV": 0.41, "difference_as_percent_of_the_gap": -0.8}}, "search_by_charge": {"0": "It found no state more than 0.05 eV lower.", "−1": "It found no state more than 0.05 eV lower.", "−2": "It found no state more than 0.05 eV lower."}}, "g0w0": {"method": "Our DFT code ran G₀W₀ from r²SCAN, without spin–orbit coupling, on the host's own cell, with a k-mesh of 4×4×2, and on the defect's closed shells, with the supercell's 50 sites and one k-point. A closed shell's quasiparticle gives the level with the atoms held, and our own code corrects that for the cell's size, taking its charge as a point. VASP's energy of the relaxation that follows is added where an electron leaves, and subtracted where one arrives. A level that takes several electrons at once is the mean of its steps. These levels weren't converged in the cell's size or checked against measurements, and a d or f level can depend strongly on the functional from which G₀W₀ starts.", "host's_gap_eV": 0.74, "levels": {"(−1/−2)": {"r²SCAN+rVV10's_level_as_percent_of_HSE06's_gap": 55, "G₀W₀'s_level_above_its_valence_band_eV": 0.29, "as_percent_of_its_gap": 40, "steps": [{"from_charge": -2, "to_charge": -1, "G₀W₀'s_level_with_the_atoms_held_eV": 0.11, "r²SCAN+rVV10's_relaxation_energy_eV": 0.06, "change_in_a_larger_supercell_eV": 0.12}]}}}}, "HSE06": {"method": {"name": "HSE06 supercell at one k-point, with the atoms relaxed from where r²SCAN+rVV10 left them after a search in PBEsol, and corrected for its size, with r²SCAN+rVV10's changes of energy in a larger supercell of 100 atoms at four k-points", "program": "Our DFT code, after the semilocal runs in VASP 6.6.1, with our own scripts for the search, the relaxations and the size correction", "known_error": "As it's run here, against 33 measured levels of 4d and 5d metals on a site (21 in Si or Ge), this method was 0.12 eV off on average, or 10% of the gap (32% at worst), and mostly too high, where guessing mid-gap is 26% off. Any that it didn't find in the gap (6) count as at its edge. That passed our mark. For impurities of all sorts it missed our pass mark in Ge, since it lacked over a fifth of the levels and it often mistook the change from one guest to another: 30 levels were 24% of the gap off on average, and mostly too high. The tests of the method as it's run here weren't blind: the calculation, and our rules for which values count, were refined after results on those cases had been seen, though nothing was fitted to them."}, "values": {"host_band_gap_eV": 0.73, "stable_charges": null, "transition_levels": [{"charges": "+1/-2", "above_valence_band_eV": null, "below_conduction_band_eV": null}]}}, "DD-RSH-CAM": {"method": {"name": "DD-RSH-CAM supercell at one k-point, with the atoms relaxed from where r²SCAN+rVV10 left them after a search in PBEsol, and corrected for its size, with r²SCAN+rVV10's changes of energy in a larger supercell of 100 atoms at four k-points", "program": "Our DFT code, after the semilocal runs in VASP 6.6.1, with our own scripts for the search, the relaxations and the size correction", "known_error": "As it's run here, against 31 measured levels of 4d and 5d metals on a site (21 in Si or Ge), this method was 0.17 eV off on average, or 13% of the gap (32% at worst), and mostly too high, where guessing mid-gap is 25% off. Any that it didn't find in the gap (6) count as at its edge. That passed our mark. It gave no value for 2 more. For impurities of all sorts it missed our pass mark in Ge, since it lacked over a fifth of the levels and it often mistook the change from one guest to another: 30 levels were 23% of the gap off on average, and mostly too high. The tests of the method as it's run here weren't blind: the calculation, and our rules for which values count, were refined after results on those cases had been seen, though nothing was fitted to them."}, "values": {"host_band_gap_eV": 0.61, "stable_charges": null, "transition_levels": [{"charges": "0/-1", "above_valence_band_eV": null, "below_conduction_band_eV": null}, {"charges": "-1/-2", "above_valence_band_eV": null, "below_conduction_band_eV": null}]}}}, "explaining_quantities": {"about": "These are for the first supercell, and the charges that came out stable, except those whose energy is only an estimate. Each functional relaxes from the last one's structure, and stops once it's predicted to gain under 8 meV more (16 in r²SCAN, after its first step), so distances may be a few hundredths of an Å off its own minimum, or still the last one's. One k-point can split bonds that should be equal, by as much as 6% for a soft centre in a narrow gap, and so a splitting of that size doesn't show a real distortion. A guest's move off its site may be false too. Orbitals are Kohn–Sham ones at the supercell's one k-point, which misses the band edges, and count from that functional's own valence-band top with no correction for the cell's charge, so they aren't transition levels. The nearest atoms needn't all be bonded.", "host_band_edges_on_r²SCAN+rVV10's_structure_with_the_mean_potentials_aligned": {"r²SCAN+rVV10": {"valence_band_top_eV": 0.0, "conduction_band_bottom_eV": 0.52}, "HSE06": {"valence_band_top_eV": -0.15, "conduction_band_bottom_eV": 0.61}}, "host_static_permittivity_in_r²SCAN_principal_values": [21.2, 119.8, 139.8], "r²SCAN+rVV10": {"moments_and_shares": "within VASP's atomic spheres", "nearest_atoms_of_the_replaced_atom_Å": {"Te": [2.83, 2.83, 2.92, 2.92, 3.0]}, "by_charge": {"0": {"is_settled": false, "nearest_atoms_Å": {"Te": [2.96, 3.35]}, "guest_off_its_site_Å": 0.11, "largest_move_of_a_host_atom_Å": 0.34, "the_cell's_moment_μB": 0, "highest_filled_orbital": {"eV": -0.13, "percent_on_the_guest": 7}, "lowest_empty_orbital": {"eV": 0.2, "percent_on_the_guest": 17}}, "-1": {"is_settled": false, "nearest_atoms_Å": {"Te": [2.83, 2.83, 3.27, 3.28]}, "guest_off_its_site_Å": 0.29, "largest_move_of_a_host_atom_Å": 0.47, "the_cell's_moment_μB": 1, "moment_on_the_guest_μB": 0.1, "highest_filled_orbital": {"eV": 0.07, "percent_on_the_guest": 15}, "lowest_empty_orbital": {"percent_on_the_guest": 17}}, "-2": {"is_settled": false, "nearest_atoms_Å": {"Te": [2.82, 2.83, 2.87, 3.18, 3.19]}, "guest_off_its_site_Å": 0.12, "largest_move_of_a_host_atom_Å": 0.48, "the_cell's_moment_μB": 0, "highest_filled_orbital": {"percent_on_the_guest": 17}, "lowest_empty_orbital": {"eV": 0.73, "percent_on_the_guest": 1}}}}, "HSE06": {"moments_and_shares": "Hirshfeld's and Voronoi's, in our DFT code", "nearest_atoms_of_the_replaced_atom_Å": {"Te": [2.7, 2.82, 2.82, 2.91, 2.92, 2.99]}, "by_charge": {"+1": {"is_settled": false, "nearest_atoms_Å": {"Te": [2.68, 2.95, 3.17, 3.19, 3.2]}, "guest_off_its_site_Å": 0.11, "largest_move_of_a_host_atom_Å": 0.66, "the_cell's_moment_μB": 1, "moment_on_the_guest_μB": 0.09, "highest_filled_orbital": {"eV": -0.01, "percent_on_the_guest": 6}, "lowest_empty_orbital": {"eV": 0.52, "percent_on_the_guest": 8}}, "-2": {"is_settled": false, "nearest_atoms_Å": {"Te": [2.81, 2.81, 3.27, 3.27]}, "guest_off_its_site_Å": 0.18, "largest_move_of_a_host_atom_Å": 0.53, "the_cell's_moment_μB": 0, "highest_filled_orbital": {"eV": 0.0, "percent_on_the_guest": 8}, "lowest_empty_orbital": {"eV": 1.0, "percent_on_the_guest": 0}}}}, "DD-RSH-CAM": {"moments_and_shares": "Hirshfeld's and Voronoi's, in our DFT code", "nearest_atoms_of_the_replaced_atom_Å": {"Te": [2.72, 2.82, 2.82, 2.93, 2.93, 2.99]}, "by_charge": {"0": {"is_settled": false, "nearest_atoms_Å": {"Te": [2.77, 3.0, 3.0, 3.08, 3.09]}, "guest_off_its_site_Å": 0.15, "largest_move_of_a_host_atom_Å": 0.57, "the_cell's_moment_μB": 2, "highest_filled_orbital": {"eV": -0.01, "percent_on_the_guest": 6}, "lowest_empty_orbital": {"percent_on_the_guest": 6}}, "-1": {"is_settled": false, "nearest_atoms_Å": {"Te": [2.86, 2.87, 3.31, 3.32]}, "guest_off_its_site_Å": 0.27, "largest_move_of_a_host_atom_Å": 0.5, "the_cell's_moment_μB": 1, "moment_on_the_guest_μB": 0.08, "highest_filled_orbital": {"eV": -0.02, "percent_on_the_guest": 6}, "lowest_empty_orbital": {"eV": 0.27, "percent_on_the_guest": 8}}, "-2": {"is_settled": false, "nearest_atoms_Å": {"Te": [2.86, 2.86, 2.89, 3.25, 3.25]}, "largest_move_of_a_host_atom_Å": 0.49, "the_cell's_moment_μB": 0, "highest_filled_orbital": {"eV": -0.01, "percent_on_the_guest": 7}, "lowest_empty_orbital": {"eV": 0.85, "percent_on_the_guest": 0}}}}}, "structure": {"host": {"relaxed_in": "r²SCAN+rVV10", "relaxed_by": "our DFT code", "cell": {"a": 14.613, "b": 4.022, "c": 9.989, "beta": 94.73}, "sites": [["As", "4i", 0.1175, 0, 0.4386], ["As", "4i", 0.2951, 0, 0.8586], ["Te", "4i", 0.1283, 0, 0.9679], ["Te", "4i", 0.2785, 0, 0.3361], ["Te", "4i", 0.4653, 0, 0.7121]], "starting_structure": "a measured one from the Crystallography Open Database"}, "defect_in_r²SCAN+rVV10": {"supercell_vectors_Å": [[-0.856, 0.0, 9.952], [7.307, -10.054, 0.024], [7.307, 10.054, 0.024]], "the_16_nearest_atoms_from_the_guest_by_charge_Å": {"0, not settled": [["Te", -0.64, -1.9, -1.92], ["Te", -0.63, 1.89, -1.94], ["Te", 0.99, 1.97, 1.71], ["Te", 1.0, -1.98, 1.72], ["Te", -2.72, 0.0, 1.16], ["Te", 2.96, 0.0, -1.55], ["As", -1.6, 1.96, 2.72], ["As", -1.6, -1.97, 2.72], ["As", 1.86, -2.01, -2.9], ["As", 1.87, 2.01, -2.91], ["As", 0.07, 4.02, -0.02], ["As", 0.09, -4.03, -0.01], ["Te", -0.76, -0.01, 4.73], ["Te", -2.46, 4.0, 0.97], ["Te", -2.46, -4.0, 0.96], ["As", -2.37, -0.01, -4.37]], "-1, not settled": [["Te", 2.09, 0.01, -1.72], ["Te", -2.58, 0.0, 0.98], ["Te", 0.77, -2.17, 1.65], ["Te", 0.76, 2.17, 1.65], ["Te", -1.28, -2.05, -2.2], ["Te", -1.29, 2.06, -2.21], ["As", -1.76, -2.05, 2.66], ["As", -1.78, 2.06, 2.66], ["As", 1.14, -2.06, -3.25], ["As", 1.13, 2.08, -3.26], ["As", -0.21, -4.18, -0.02], ["As", -0.22, 4.19, -0.02], ["Te", 2.65, 0.0, 3.85], ["Te", -0.85, 0.0, 4.62], ["Te", 2.33, -3.97, -1.61], ["Te", 2.33, 3.98, -1.62]], "-2, not settled": [["Te", 2.25, 0.0, -1.67], ["Te", 0.89, -2.11, 1.66], ["Te", 0.89, 2.11, 1.66], ["Te", -2.67, -0.01, 1.06], ["Te", -1.05, 2.05, -2.2], ["Te", -1.05, -2.06, -2.2], ["As", -1.68, 2.0, 2.66], ["As", -1.67, -2.01, 2.67], ["As", 1.4, -2.06, -3.2], ["As", 1.4, 2.07, -3.21], ["As", -0.01, 4.13, 0.05], ["As", -0.01, -4.13, 0.04], ["Te", -0.68, 0.0, 4.59], ["Te", 2.83, 0.0, 3.84], ["As", -2.24, 0.0, -4.28], ["Te", -2.59, 4.03, 0.95]]}}}, "notes": {"on all the methods": ["Charges from +1 to −3 were calculated, in a supercell of 50 atoms whose images lie 10.0 Å apart. There, at one mean-value k-point, away from Γ, VASP relaxed 119 defect structures with PBEsol, and then, with r²SCAN+rVV10, the best at each charge that the defect held. A relaxation stops, often at its first step in the second functional, once it is predicted to gain under 4 meV more in the first or 8 meV in the second (16 after its first step), and that gain is counted. One that runs out of steps may have up to 50 meV left. The size correction (after Kumagai and Oba) uses a static permittivity of 21 to 140 by axis. Of the structures in PBEsol, 32 began from random distortions on the reported site, at charges of +1, 0, −1 and −2, and nine of these came to no usable end. Where PBEsol left other forms near the best there, the lowest few were relaxed in r²SCAN+rVV10 too. Last, five in PBEsol began from the best structure of a nearby charge. That stage, with its finds carried to nearby charges, lowered the first supercell's own state by 0.08 eV at −2. Since the first supercell's size can decide between close structures, five more of them, at charges of −1 and −2, were relaxed in r²SCAN+rVV10 in a larger one too. No clearly lower state came of that. Each of two sites of As had its own search through the charges. The numbers here are for the site As2, on which the defect costs least in r²SCAN+rVV10, to within 0.05 eV, at a charge of 0.", "The levels on the other site are only for information, and are from r²SCAN+rVV10's energies in the first supercell, counted from HSE06's valence-band top. On As1 it costs 0.10 eV more in mid-gap, and has (0/−1) at 0.03 eV; (−1/−2) at 0.09 eV.", "Only the nearest neighbours are listed, so longer bonds may be left out.", "An element's sites are numbered in the order in which the structure lists them.", "Every value leaves out spin–orbit coupling, which in r²SCAN+rVV10 narrows the host's gap by 0.14 eV (26%).", "The host was relaxed with its symmetry kept. On a coarser k-mesh that both codes took, VASP's gap with the supercell's PAW files differs from our DFT code's in HSE06 by −0.042 eV (−5.5%), and in DD-RSH-CAM by −0.019 eV (−3.1%). The conduction-band bottom is set by our DFT code's gap, so depths below it from VASP's cells would change by as much against VASP's own.", "DD-RSH-CAM's share of exact exchange comes from the electronic permittivity in r²SCAN, and wasn't made self-consistent. Fitted to the screening in the random-phase approximation on r²SCAN's bands, its inverse range is 1.20 Å⁻¹.", "The search can still miss a lower structure. In 91 settled defects of a random sample, twelve further random starting structures at each charge that they held lowered the least energy at some Fermi level by over 0.1 eV in 11, in r²SCAN's first supercell. The median of those falls was 0.4 eV (17% of the gap), and the largest 1.9 eV. Counting unstable charges too, 27 of 424 states fell by over 0.1 eV. This record's values include no such further random structures.", "At a charge of −2, the stage with random starts replaced the search's earlier state, for a gain of under 0.5 eV. That earlier state may not have gone on to any larger supercell or hybrid, where it could be the lower. ", "To scale any error here, 0.1 eV is 13% of this crystal's gap in HSE06. The tests and other runs of ours that the methods' notes cite mostly used earlier builds of the programs."], "on r²SCAN+rVV10": ["Aligned by the mean electrostatic potential, HSE06's valence-band top lies 0.15 eV below r²SCAN+rVV10's, and its conduction-band bottom 0.09 eV above r²SCAN+rVV10's, whose gap is 0.52 eV with the supercell's settings. Unless it is said below, a deep level stays put while those edges move, so its depth changes by that edge's shift.", "With r²SCAN+rVV10, VASP also relaxed the states that are stable or nearly so in a larger supercell, of 100 atoms whose images lie 14.6 Å apart, and corrected them likewise. That changed their energies by +0.16 eV at 0, +0.23 eV at −1 and +0.34 eV at −2. In that cell they and the perfect crystal were last relaxed with four k-points in place of one, which by itself changed their energies by up to 0.02 eV. The results include those changes, while the structures and the relaxation that follows a capture are the first cell's. Any other charge takes the change of the nearest one that was repeated. Counting from the valence-band top, the first cell alone gave (0/−1) at 0.17 eV; (−1/−2) at 0.30 eV. Not all of that is settled. A still larger cell might move (−1/−2) and the formation energy by up to as much again, either way.", "At a charge of −2, it has 6 Te at 2.80 to 3.19 Å, where As had 6 Te at 2.75 to 2.99 Å.", "At a charge of −2 the defect can capture a hole from the valence-band top, which frees 0.42 eV. The atoms then move, by 6.0 amu^½ Å in mass-weighted distance, and give 0.06 eV to phonons, so the emission peaks at 0.36 eV. They relax too little within the cell for the phonons' energy to be told from noise, but by a classical estimate the band is 0.13 eV wide at half its height at 300 K. As it came, that energy is 12 meV, for a Huang–Rhys factor of 5.0, which is only for information. The two states' parabolas cross 0.51 eV up, which is the classical barrier to capture without light. Any error in HSE06's gap passes into these energies. This isn't the light of a transition within Ag's own d or f shells, which wasn't calculated. With so little relaxation the barrier can't be told from noise either. In our tests of an earlier version of this method in GaN, emission peaks were 0.15 to 0.9 eV too low, or 4 to 26% of its gap. This capture's relaxation rests on one k-point in the first supercell, and has no usable check on more. ", "At a charge of +1 at least one starting structure didn't settle, or moved atoms too far out for this cell, and is left out. Where Ag has a partly filled d or f shell, its levels are less sure, since r²SCAN misplaces such a shell. The spin isn't settled, since in the first supercell, with two unpaired electrons the charge of 0 lies only about 0.05 eV higher than with none. At a charge of +1 the search's last stage found a form 0.4 eV lower in PBEsol. It isn't counted, since it moved atoms too far out for this cell, may have distorted the crystal as a whole, or didn't settle in r²SCAN+rVV10, so such a state isn't ruled out, and the energy and levels at that charge may be off by as much. At a charge of 0 the search's last stage found a form 0.2 eV lower in PBEsol. It isn't counted, since it moved atoms too far out for this cell, may have distorted the crystal as a whole, or didn't settle in r²SCAN+rVV10, so such a state isn't ruled out, and the energy and levels at that charge may be off by as much. The search stops at a charge of +1, though the defect may have more electrons to lose. So a level may be missing, and the formation energy too high where the Fermi level is low. Runs beyond it were made, but some didn't settle or moved atoms too far out for this cell. The search stops at a charge of −3, though the defect may have room for more electrons. So a level may be missing, and the formation energy too high where the Fermi level is high. Runs beyond it were made, but some didn't settle or moved atoms too far out for this cell.", "These further numbers aren't settled. A state at a charge of +1 isn't counted, since a carrier is too loosely held for this method to be trusted on its energy. If it is counted, then by r²SCAN+rVV10's own states, at +1, 0, −1 and −2, (+1/0) lies 0.06 eV above the valence-band top. A carrier in a wide orbital is counted from its band edge there, and moves with it from r²SCAN to HSE06. The energy of so spread a hole depends on the cell. At its one k-point, the perfect crystal's highest filled level lies 0.14 eV below the valence-band top.", "At a charge of 0 a lower form was found that couldn't be counted, so its energy and levels aren't settled. That charge may be the lowest in mid-gap, so the energy there isn't settled.", "These numbers aren't settled, and are only for information. The charges that came out stable are 0, −1 and −2. With the Fermi level at the valence-band top, the formation energy came out at 0.84 eV at a charge of 0. Counted from the valence-band top, the runs put the level (0/−1) at 0.23 eV. In mid-gap the formation energy came out at 0.69 eV.", "With the Fermi level less than 0.02 eV below the conduction-band bottom its energy is below zero, so it would form until it had pushed the Fermi level back.", "The chemical potentials rest on energies at 0 K in r²SCAN+rVV10, by our DFT code, of the elements, the host and any competing phases, each relaxed within its symmetry and searched for lower magnetic states in small cells. Those phases were picked from lists of known and predicted crystals by earlier calculations and learned potentials' estimates, so one may have been missed. Unmeasured cells that seem to be only the host with a little of the guest weren't counted."], "on HSE06": ["Our DFT code then relaxed the perfect cell and five of the defect's structures in HSE06, on the same lattice but without dispersion forces. The perfect cell's atoms moved by up to 0.03 Å, which gained 0.08 eV, and the defect's structures were given the same moves beforehand. The valence-band top and the gap of 0.73 eV are HSE06's by our DFT code for the crystal's own cell, whose atoms were relaxed likewise, but on a k-mesh and with its symmetry kept. That narrowed the gap by 0.03 eV.", "The study in r²SCAN has these doubts. At a charge of 0 a lower form was found that couldn't be counted, so its energy and levels aren't settled. That charge may be the lowest in mid-gap, so the energy there isn't settled. The hybrid started only from its structures, so a level beside a charge of 0 isn't settled here either.", "At each structure's end our DFT code searched for a lower electronic state, with the net spin free. The atoms were held in that search, so it can miss a state that is lower only once they have moved. For the states that count it found none more than 0.03 eV lower.", "With r²SCAN+rVV10, VASP also relaxed the states that are stable or nearly so in a larger supercell, of 100 atoms whose images lie 14.6 Å apart, and corrected them likewise. That changed their energies by +0.16 eV at 0, +0.23 eV at −1 and +0.34 eV at −2. In that cell they and the perfect crystal were last relaxed with four k-points in place of one, which by itself changed their energies by up to 0.02 eV. HSE06 wasn't run in that cell, and its energies at those charges are given the same changes. A still larger cell might move a level by up to as much again, either way. Any other charge takes the change of the nearest one that was repeated.", "As the Fermi level rises through the gap, the defect's charge seems to go from +1 to −2. (+1/−2) isn't settled, and came out 0.32 eV above the valence-band top and 0.41 eV below the conduction-band bottom. It takes more than one electron at once (negative U), and there the charge 0 lies 0.13 eV higher and −1 lies 0.02 eV higher.", "Counting from the valence-band top, the study from r²SCAN+rVV10's energies, in HSE06's gap of 0.76 eV on r²SCAN's structure, has (0/−1) at 0.23 eV; (−1/−2) at 0.42 eV. Not all of that study's levels are settled.", "The defect's own relaxation in HSE06 gained 0.31 eV at +1, 0.04 eV at 0, 0.05 eV at −1 and 0.07 eV at −2.", "The following capture's numbers are only for information, and aren't settled, since one of its two states isn't counted as stable. At a charge of −1 the defect can capture an electron from the conduction-band bottom, which frees 0.43 eV. The atoms then move, by 5.7 amu^½ Å in mass-weighted distance, and give 0.19 eV to phonons, so the emission peaks at 0.24 eV. Of that relaxation, 0.07 eV is the correction for the cell's size, mostly for the ions' polarisation beyond it. The motion and its forces are only those within the cell. By the forces that set off that motion, the phonons' mean energy is 11 meV, and so the Huang–Rhys factor is 18. That makes the band 0.11 eV wide at half its height in the cold, and 0.23 eV at 300 K. The two states' parabolas cross 0.08 eV up, which is the classical barrier to capture without light. Any error in HSE06's gap passes into these energies. This capture is at the level (−1/−2), 0.30 eV above the valence-band top and 0.43 eV below the conduction-band bottom. That isn't among the levels above, since the state at a charge of −1 misses being stable by 0.02 eV where it comes nearest. In that state, with one unpaired electron and 56% of the atoms' spin on four Te and one Ag, it has 4 Te at 2.70 to 2.85 Å, where As had 6 Te at 2.72 to 2.98 Å (of which 2 Te are now 3.32 Å away), and lies 0.3 Å off the site.", "At a charge of +1 at least one starting structure didn't settle, or moved atoms too far out for this cell, and is left out. Where Ag has a partly filled d or f shell, its levels are less sure, since its starting structures and spins come from semilocal functionals, and a hybrid too can misplace such a shell. At a charge of +1 the search's last stage found a form 0.4 eV lower in PBEsol. It isn't counted, since it moved atoms too far out for this cell, may have distorted the crystal as a whole, or didn't settle in r²SCAN+rVV10, so such a state isn't ruled out, and the energy and levels at that charge may be off by as much. At a charge of 0 the search's last stage found a form 0.2 eV lower in PBEsol. It isn't counted, since it moved atoms too far out for this cell, may have distorted the crystal as a whole, or didn't settle in r²SCAN+rVV10, so such a state isn't ruled out, and the energy and levels at that charge may be off by as much. The search stops at a charge of +1, though the defect may have more electrons to lose. So a level may be missing where the Fermi level is low. Runs beyond it were made, but some didn't settle or moved atoms too far out for this cell. The search stops at a charge of −3, though the defect may have room for more electrons. So a level may be missing where the Fermi level is high. Runs beyond it were made, but some didn't settle or moved atoms too far out for this cell."], "on DD-RSH-CAM": ["Our DFT code then relaxed the perfect cell and five of the defect's structures in DD-RSH-CAM, on the same lattice but without dispersion forces. The perfect cell's atoms moved by up to 0.02 Å, which gained 0.01 eV, and the defect's structures were given the same moves beforehand. The valence-band top and the gap of 0.60 eV are DD-RSH-CAM's by our DFT code for the crystal's own cell, whose atoms were relaxed likewise, but on a k-mesh and with its symmetry kept. That hardly changed the gap. DD-RSH-CAM's share of exact exchange falls from 100% at short range to 3% at long range, which is the inverse of the crystal's electronic permittivity, and is half way between at 0.4 Å.", "The study in r²SCAN has these doubts. At a charge of 0 a lower form was found that couldn't be counted, so its energy and levels aren't settled. That charge may be the lowest in mid-gap, so the energy there isn't settled. The hybrid started only from its structures, so a level beside a charge of 0 isn't settled here either.", "A carrier is widely spread in the hybrid. In so small a cell such a hole's exchange with itself and the size correction tend to make its level too deep, and it may really be shallow. Such an electron's level is less sure, and for interstitial 3d metals in Si has come out too shallow. The levels beside a charge of −1 aren't settled.", "At each structure's end our DFT code searched for a lower electronic state, with the net spin free. The atoms were held in that search, so it can miss a state that is lower only once they have moved. For the states that count it found none more than 0.03 eV lower.", "With r²SCAN+rVV10, VASP also relaxed the states that are stable or nearly so in a larger supercell, of 100 atoms whose images lie 14.6 Å apart, and corrected them likewise. That changed their energies by +0.16 eV at 0, +0.23 eV at −1 and +0.34 eV at −2. In that cell they and the perfect crystal were last relaxed with four k-points in place of one, which by itself changed their energies by up to 0.02 eV. DD-RSH-CAM wasn't run in that cell, and its energies at those charges are given the same changes. A still larger cell might move a level by up to as much again, either way. Any other charge takes the change of the nearest one that was repeated.", "As the Fermi level rises through the gap, the defect's charge seems to go from 0 to −1, then −2. (0/−1) isn't settled, and came out 0.18 eV above the valence-band top and 0.42 eV below the conduction-band bottom. (−1/−2) isn't settled, and came out 0.25 eV above the valence-band top and 0.35 eV below the conduction-band bottom. No positive state was found to be stable in the gap.", "Counting from the valence-band top, the study from r²SCAN+rVV10's energies, in HSE06's gap of 0.8 eV, has (0/−1) at 0.23 eV; (−1/−2) at 0.42 eV. That puts (0/−1) 0.53 eV and (−1/−2) 0.34 eV below HSE06's conduction-band bottom. Not all of that study's levels are settled.", "The defect's own relaxation in DD-RSH-CAM gained 0.06 eV at 0, 0.04 eV at −1 and 0.04 eV at −2. At a charge of 0 and −1 a carrier has a wide orbital, which in so small a cell gains up to 0.06 eV too much by exchange with itself, so it may be bound that much less.", "The following capture's numbers are only for information, and aren't settled, since its level isn't. At a charge of −1 the defect can capture an electron from the conduction-band bottom, which frees 0.35 eV. The atoms then move, by 5.5 amu^½ Å in mass-weighted distance, and give 0.14 eV to phonons, so the emission peaks at 0.21 eV. Of that relaxation, 0.06 eV is the correction for the cell's size, mostly for the ions' polarisation beyond it. The motion and its forces are only those within the cell. By the forces that set off that motion, the phonons' mean energy is 11 meV, and so the Huang–Rhys factor is 13. That makes the band 0.09 eV wide at half its height in the cold, and 0.20 eV at 300 K. The two states' parabolas cross 0.08 eV up, which is the classical barrier to capture without light. Any error in DD-RSH-CAM's gap passes into these energies.", "At a charge of +1 at least one starting structure didn't settle, or moved atoms too far out for this cell, and is left out. Where Ag has a partly filled d or f shell, its levels are less sure, since its starting structures and spins come from semilocal functionals, and a hybrid too can misplace such a shell. At a charge of +1 the search's last stage found a form 0.4 eV lower in PBEsol. It isn't counted, since it moved atoms too far out for this cell, may have distorted the crystal as a whole, or didn't settle in r²SCAN+rVV10, so such a state isn't ruled out, and the energy and levels at that charge may be off by as much. At a charge of 0 the search's last stage found a form 0.2 eV lower in PBEsol. It isn't counted, since it moved atoms too far out for this cell, may have distorted the crystal as a whole, or didn't settle in r²SCAN+rVV10, so such a state isn't ruled out, and the energy and levels at that charge may be off by as much. The search stops at a charge of +1, though the defect may have more electrons to lose. So a level may be missing where the Fermi level is low. Runs beyond it were made, but some didn't settle or moved atoms too far out for this cell. The search stops at a charge of −3, though the defect may have room for more electrons. So a level may be missing where the Fermi level is high. Runs beyond it were made, but some didn't settle or moved atoms too far out for this cell.", "These further numbers aren't settled. A state at a charge of +1 isn't counted, since in the hybrid even the atoms far from the defect moved a long way. If it is counted, then by DD-RSH-CAM's own states, at +1, 0, −1 and −2, (+1/−1) lies 0.23 eV above the valence-band top. The energy of so spread a hole depends on the cell. At its one k-point, the perfect crystal's highest filled level lies 0.16 eV below the valence-band top, and the hole gains up to 0.06 eV by exchange with itself."]}, "run_times": ["HSE06 single point, with a search for lower states, in our DFT code, 2 runs (50 atoms): 177 to 313 s each on 8 vCPUs (AMD EPYC, Intel Xeon).", "HSE06 relaxation, with a search for lower states, in our DFT code, 7 runs (50 atoms): 403 to 2,796 s each on 8 vCPUs (AMD EPYC, Intel Xeon).", "HSE06 band edges of the host in our DFT code, 2 runs (10 atoms): 56 to 106 s each on 16 vCPUs (Intel Xeon).", "HSE06 relaxation of the host's own cell in our DFT code (10 atoms): 131 s on 8 vCPUs (Intel Xeon).", "DD-RSH-CAM single point, with a search for lower states, in our DFT code, 2 runs (50 atoms): 363 to 713 s each on 8 vCPUs (Intel Xeon).", "DD-RSH-CAM relaxation, with a search for lower states, in our DFT code, 6 runs (50 atoms): 432 to 2,804 s each on 8 vCPUs (AMD EPYC, Intel Xeon).", "DD-RSH-CAM band edges of the host in our DFT code, 2 runs (10 atoms): 115 to 121 s each on 16 vCPUs (Intel Xeon).", "DD-RSH-CAM relaxation of the host's own cell in our DFT code (10 atoms): 118 s on 8 vCPUs (Intel Xeon).", "HSE06 single point of a reference in our DFT code, 2 runs (1 to 2 atoms): 9 to 73 s each on 8 vCPUs (AMD EPYC, Intel Xeon).", "r²SCAN+rVV10 single point, with a search for lower states, in our DFT code, 4 runs (50 atoms): 110 to 416 s each on 8 vCPUs (Intel Xeon).", "r²SCAN+rVV10 single point of a reference in our DFT code, 2 runs (1 to 2 atoms): 4 to 14 s each on 8 vCPUs (AMD EPYC, Intel Xeon).", "G₀W₀ of the host in our DFT code (10 atoms): 37 s on 16 vCPUs (AMD EPYC).", "G₀W₀ of a doped supercell in our DFT code, 2 runs (50 atoms): 91 to 161 s each on 16 vCPUs (AMD EPYC, Intel Xeon)."]}